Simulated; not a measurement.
{"formula": "MoTe2", "space_group": "P6_3/mmc", "property": "a dopant's or impurity's charge states, levels and formation energy", "of": {"defect": "Sb on Mo's site"}, "series": ["Guests on Mo's site in MoTe2 (P6_3/mmc)", "Sb on Mo's site in different crystals"], "results": {"r²SCAN+rVV10": {"method": {"name": "r²SCAN+rVV10 supercell at one k-point, searched from several starting structures in PBEsol, corrected for its size, and set against HSE06's band edges, with the energies of the states that are stable or nearly so from a larger supercell of 114 atoms at four k-points", "program": "VASP 6.6.1 for the supercells and the alignment of the band edges, and our DFT code for the host's permittivities, gap in HSE06 and competing phases, with our own scripts for the search, the relaxations and the size correction", "known_error": "As it's run here, 16 levels of single donors were 0.12 eV from measured ones on average, or 39% of their mean depth. It gave no value for 4 more, which may be the harder ones. The tests of the method as it's run here weren't blind: the calculation, and our rules for which values count, were refined after results on those cases had been seen, though nothing was fitted to them. With earlier builds and no larger supercell, a blind test missed our pass mark on 20 donors, whose depths were 0.15 eV from measured ones on average (75% of the mean depth). Formation energies were checked only for 8 interstitial 3d metals in Si, and were 0.43 eV (16%) from measured ones on average, and mostly too low.", "formation_energies": "They are VASP's, all lowered by 0.01 eV, which is our DFT code's difference from it on single points at a charge of −1, each with its own elements. That is because VASP's PAW files here are lighter."}, "values": {"host_band_gap_in_HSE06_eV": 1.19, "stable_charges": [1, 0, -1, -2], "transition_levels": [{"charges": "+1/0", "above_valence_band_eV": 0.35, "below_conduction_band_eV": 0.84}, {"charges": "0/-1", "above_valence_band_eV": 0.53, "below_conduction_band_eV": 0.66}, {"charges": "-1/-2", "above_valence_band_eV": 1.02, "below_conduction_band_eV": 0.17}], "formation_energy_with_fermi_level_at_valence_band_top_eV": {"+1": 2.55, "0": 2.9, "-1": 3.42, "-2": 4.45, "-3": 5.78}, "formation_energy_with_fermi_level_in_mid_gap_eV": 2.83, "growth_for_these_energies": {"favours_the_defect": "most", "chemical_potentials_from_elements_at_0_K_eV": {"Sb": -0.33, "Mo": -0.92}, "in_equilibrium_with": ["elemental Te", "solid Sb₂Te₃ from the Materials Project"]}, "unpaired_electrons": {"+1": 2, "0": 1, "-1": null, "-2": 1}, "capture_of_a_carrier": {"check_of_the_relaxation_energy": {"method": "r²SCAN+rVV10 in VASP, on its own structures, corrected for each cell's size", "in_the_first_supercell_at_one_k_point_eV": 0.06, "in_114_atoms_with_four_k_points_eV": 0.14}, "doubt": "In r²SCAN+rVV10 a larger supercell with four k-points makes the relaxation energy 133% higher. Neither cell's value is known to be right. This capture's own is the first cell's, so it and the distance, Huang–Rhys factor, barrier and emission that go with it can't be trusted. The zero-phonon line doesn't depend on it.", "charge_before": 0, "captures": "electron", "zero_phonon_line_eV": 0.66, "relaxation_energy_eV": 0.06, "mean_phonon_energy_meV": null, "huang_rhys_factor": null, "classical_barrier_to_nonradiative_capture_eV": null, "emission_peak_if_radiative_eV": null, "emission_width_at_300_K_eV": null}}, "bader_charges": {"method": "Bader's partition of r²SCAN+rVV10's density in our DFT code, on VASP's structures and spins, in units of e. They are usually much smaller than formal charges.", "by_the_cell's_charge": {"+1": {"guest": 0.4, "atom_that_it_replaces": 0.68, "nearest_neighbours": [{"element": "Mo", "count": 2, "mean_charge": 0.68, "in_the_perfect_crystal": 0.68}, {"element": "Te", "count": 5, "mean_charge": -0.26, "in_the_perfect_crystal": -0.34}]}, "0": {"guest": 0.44, "atom_that_it_replaces": 0.68, "nearest_neighbours": [{"element": "Mo", "count": 2, "mean_charge": 0.67, "in_the_perfect_crystal": 0.68}, {"element": "Te", "count": 5, "mean_charge": -0.29, "in_the_perfect_crystal": -0.34}]}, "−1": {"guest": 0.53, "atom_that_it_replaces": 0.68, "nearest_neighbours": [{"element": "Mo", "count": 2, "mean_charge": 0.65, "in_the_perfect_crystal": 0.68}, {"element": "Te", "count": 6, "mean_charge": -0.36, "in_the_perfect_crystal": -0.34}]}, "−2": {"guest": 0.54, "atom_that_it_replaces": 0.68, "nearest_neighbours": [{"element": "Mo", "count": 2, "mean_charge": 0.64, "in_the_perfect_crystal": 0.68}, {"element": "Te", "count": 6, "mean_charge": -0.42, "in_the_perfect_crystal": -0.34}]}}}, "second_code": {"method": "Our DFT code repeated the stable states in r²SCAN+rVV10 as single points on VASP's structures and spins, with its own PAW files and its own energies of the elements. It then searched each for a lower electronic state, with the spin free and the atoms held. The structures, the band edges, any change in a larger supercell and any hydrogen-like estimate are taken from the first calculation, so those aren't checked.", "levels_above_valence_band": {"(+1/0)": {"VASP_eV": 0.35, "dft_eV": 0.36, "difference_as_percent_of_the_gap": 0.7}, "(0/−1)": {"VASP_eV": 0.53, "dft_eV": 0.55, "difference_as_percent_of_the_gap": 1.8}, "(−1/−2)": {"VASP_eV": 1.02, "dft_eV": 1.02, "difference_as_percent_of_the_gap": 0.0}}, "formation_energy_from_the_elements_in_mid_gap": {"VASP_eV": 3.42, "dft_eV": 3.42, "difference_as_percent": -0.2}, "search_by_charge": {"+1": "It found no state more than 0.05 eV lower.", "0": "It found no state more than 0.05 eV lower.", "−1": "It found no state more than 0.05 eV lower.", "−2": "It found no state more than 0.05 eV lower."}}, "g0w0": {"method": "Our DFT code ran G₀W₀ from r²SCAN, without spin–orbit coupling, on the host's own cell, with a k-mesh of 5×5×2, and on the defect's closed shells, with the supercell's 54 sites and one k-point. A closed shell's quasiparticle gives the level with the atoms held, and our own code corrects that for the cell's size, taking its charge as a point. It also adds the change that treating the layers as dielectric slabs makes to r²SCAN+rVV10's level in that cell. VASP's energy of the relaxation that follows is added where an electron leaves, and subtracted where one arrives. A level that takes several electrons at once is the mean of its steps. These levels weren't converged in the cell's size or checked against measurements, and a d or f level can depend strongly on the functional from which G₀W₀ starts.", "host's_gap_eV": 1.09, "levels": {"(0/−1)": {"r²SCAN+rVV10's_level_as_percent_of_HSE06's_gap": 44, "G₀W₀'s_level_above_its_valence_band_eV": 0.39, "as_percent_of_its_gap": 36, "steps": [{"from_charge": -1, "to_charge": 0, "G₀W₀'s_level_with_the_atoms_held_eV": 0.52, "r²SCAN+rVV10's_relaxation_energy_eV": 0.12, "change_in_a_larger_supercell_eV": -0.25}]}, "(−1/−2)": {"r²SCAN+rVV10's_level_as_percent_of_HSE06's_gap": 86, "G₀W₀'s_level_above_its_valence_band_eV": 0.95, "as_percent_of_its_gap": 88, "steps": [{"from_charge": -1, "to_charge": -2, "G₀W₀'s_level_with_the_atoms_held_eV": 1.07, "r²SCAN+rVV10's_relaxation_energy_eV": 0.05, "change_in_a_larger_supercell_eV": -0.06}]}}}}, "HSE06": {"method": {"name": "HSE06 supercell at one k-point, with the atoms relaxed from where r²SCAN+rVV10 left them after a search in PBEsol, and corrected for its size, with r²SCAN+rVV10's changes of energy in a larger supercell of 114 atoms at four k-points", "program": "Our DFT code, after the semilocal runs in VASP 6.6.1, with our own scripts for the search, the relaxations and the size correction", "known_error": "As it's run here, 19 levels of single donors were 0.10 eV from measured ones on average, or 32% of their mean depth. It gave no value for 1 more, which may be the harder ones. The tests of the method as it's run here weren't blind: the calculation, and our rules for which values count, were refined after results on those cases had been seen, though nothing was fitted to them. With an earlier build of VASP, no larger supercell and the atoms held, a blind test missed our pass mark on 20 donors, whose depths were 0.13 eV from measured ones on average (59% of the mean depth)."}, "values": {"host_band_gap_eV": 1.21, "stable_charges": [1, 0, -1, -2], "transition_levels": [{"charges": "+1/0", "above_valence_band_eV": 0.27, "below_conduction_band_eV": 0.94}, {"charges": "0/-1", "above_valence_band_eV": 0.47, "below_conduction_band_eV": 0.74}, {"charges": "-1/-2", "above_valence_band_eV": 0.88, "below_conduction_band_eV": 0.33}], "capture_of_a_carrier": {"check_of_the_relaxation_energy": {"method": "r²SCAN+rVV10 in VASP, on its own structures, corrected for each cell's size", "in_the_first_supercell_at_one_k_point_eV": 0.06, "in_114_atoms_with_four_k_points_eV": 0.14}, "doubt": "In r²SCAN+rVV10 a larger supercell with four k-points makes the relaxation energy 133% higher. Neither cell's value is known to be right. This capture's own is the first cell's, so it and the distance, Huang–Rhys factor, barrier and emission that go with it can't be trusted. The zero-phonon line doesn't depend on it.", "charge_before": 0, "captures": "electron", "zero_phonon_line_eV": 0.74, "relaxation_energy_eV": 0.06, "mean_phonon_energy_meV": null, "huang_rhys_factor": null, "classical_barrier_to_nonradiative_capture_eV": null, "emission_peak_if_radiative_eV": null, "emission_width_at_300_K_eV": null}}}, "DD-RSH-CAM": {"method": {"name": "DD-RSH-CAM supercell at one k-point, with the atoms relaxed from where r²SCAN+rVV10 left them after a search in PBEsol, and corrected for its size, with r²SCAN+rVV10's changes of energy in a larger supercell of 114 atoms at four k-points", "program": "Our DFT code, after the semilocal runs in VASP 6.6.1, with our own scripts for the search, the relaxations and the size correction", "known_error": "As it's run here, 20 levels of single donors were 0.15 eV from measured ones on average, or 50% of their mean depth, and mostly too deep. The tests of the method as it's run here weren't blind: the calculation, and our rules for which values count, were refined after results on those cases had been seen, though nothing was fitted to them. With an earlier build of VASP, no larger supercell and the atoms held, a blind test missed our pass mark on 17 donors, whose depths were 0.19 eV from measured ones on average (79% of the mean depth)."}, "values": {"host_band_gap_eV": 1.14, "stable_charges": [1, 0, -1, -2], "transition_levels": [{"charges": "+1/0", "above_valence_band_eV": 0.25, "below_conduction_band_eV": 0.89}, {"charges": "0/-1", "above_valence_band_eV": 0.46, "below_conduction_band_eV": 0.68}, {"charges": "-1/-2", "above_valence_band_eV": 0.84, "below_conduction_band_eV": 0.3}], "capture_of_a_carrier": {"check_of_the_relaxation_energy": {"method": "r²SCAN+rVV10 in VASP, on its own structures, corrected for each cell's size", "in_the_first_supercell_at_one_k_point_eV": 0.06, "in_114_atoms_with_four_k_points_eV": 0.14}, "doubt": "In r²SCAN+rVV10 a larger supercell with four k-points makes the relaxation energy 133% higher. Neither cell's value is known to be right. This capture's own is the first cell's, so it and the distance, Huang–Rhys factor, barrier and emission that go with it can't be trusted. The zero-phonon line doesn't depend on it.", "charge_before": 0, "captures": "electron", "zero_phonon_line_eV": 0.68, "relaxation_energy_eV": 0.07, "mean_phonon_energy_meV": null, "huang_rhys_factor": null, "classical_barrier_to_nonradiative_capture_eV": null, "emission_peak_if_radiative_eV": null, "emission_width_at_300_K_eV": null}}}}, "agreement": "The functionals r²SCAN+rVV10, HSE06 and DD-RSH-CAM agree that this defect can turn positive (a donor level) or negative (an acceptor level), and that it is stable at a charge of +1, 0, −1 and −2. A level counts here however deep it is, and needn't dope the crystal. Of the levels that can be compared, (−1/−2) differs most: r²SCAN+rVV10, HSE06 and DD-RSH-CAM put it 86%, 73% and 74% of the way up their gaps, and differ by 13% of the gap. These results aren't independent: the hybrids start from r²SCAN+rVV10's structures and spins, or from each other's, and try no other charge, and r²SCAN+rVV10 takes HSE06's band edges.", "formation_energy_from_the_elements_in_mid_gap": {"about": "The guest comes from its element at 0 K, and any atom that it replaces returns to its own, so no compound limits their chemical potentials. The Fermi level is in the middle of HSE06's gap, and each method has its own lowest charge there. The elements have r²SCAN's structures and magnetic orders in each method, but for weak moments and moves worth under 0.05 eV, and any change that r²SCAN found in a larger supercell is added in each. Unless it's noted otherwise, the r²SCAN and rev-vdW-DF2 values are VASP's, shifted by our DFT code's difference from it on single points in r²SCAN. The HSE06 value comes from the same code and supercells as its levels, with no dispersion forces. The rev-vdW-DF2 value comes from single points in VASP on r²SCAN's structures and spins, at each charge within 0.5 eV of the lowest in r²SCAN. HSE06's and rev-vdW-DF2's formation energies haven't been checked against measurements. HSE06's value rests on elemental Mo, and a hybrid is poorly suited to a metal with partly filled d bands.", "r²SCAN+rVV10": {"program": "VASP, shifted towards our DFT code", "charge": -1, "energy_eV": 3.42}, "HSE06": {"program": "our DFT code", "charge": -1, "energy_eV": 3.38, "by_charge_with_fermi_level_at_valence_band_top_eV": {"+1": 3.25, "0": 3.52, "−1": 3.98, "−2": 4.86}}, "rev-vdW-DF2": {"program": "VASP, shifted towards our DFT code", "charge": -1, "energy_eV": 3.05}, "agreement": {"on_the_sign": "they agree", "spread_eV": 0.37, "spread_as_percent_of_the_mean_size": 11}}, "explaining_quantities": {"about": "These are for the first supercell, and the charges that came out stable, except those whose energy is only an estimate. Each functional relaxes from the last one's structure, and stops once it's predicted to gain under 8 meV more (16 in r²SCAN, after its first step), so distances may be a few hundredths of an Å off its own minimum, or still the last one's. One k-point can split bonds that should be equal, by as much as 6% for a soft centre in a narrow gap, and so a splitting of that size doesn't show a real distortion. A guest's move off its site may be false too. Orbitals are Kohn–Sham ones at the supercell's one k-point, which misses the band edges, and count from that functional's own valence-band top with no correction for the cell's charge, so they aren't transition levels. The nearest atoms needn't all be bonded.", "host_band_edges_on_r²SCAN+rVV10's_structure_with_the_mean_potentials_aligned": {"r²SCAN+rVV10": {"valence_band_top_eV": 0.0, "conduction_band_bottom_eV": 0.86}, "HSE06": {"valence_band_top_eV": -0.25, "conduction_band_bottom_eV": 0.94}}, "host_static_permittivity_in_r²SCAN_principal_values": [8.9, 20.4, 20.4], "r²SCAN+rVV10": {"moments_and_shares": "within VASP's atomic spheres", "nearest_atoms_of_the_replaced_atom_Å": {"Te": [2.71, 2.71, 2.72, 2.72, 2.72, 2.72]}, "by_charge": {"+1": {"nearest_atoms_Å": {"Te": [2.8, 2.8, 2.81, 2.81, 3.08], "Mo": [2.97, 2.98]}, "guest_off_its_site_Å": 0.8, "largest_move_of_a_host_atom_Å": 0.35, "the_cell's_moment_μB": 2, "moment_on_the_guest_μB": 0.01, "highest_filled_orbital": {"eV": -0.09, "percent_on_the_guest": 1}, "lowest_empty_orbital": {"eV": 0.24, "percent_on_the_guest": 2}}, "0": {"nearest_atoms_Å": {"Te": [2.79, 2.79, 2.82, 2.82, 2.99], "Mo": [3.0, 3.01]}, "guest_off_its_site_Å": 0.77, "largest_move_of_a_host_atom_Å": 0.38, "the_cell's_moment_μB": 1, "moment_on_the_guest_μB": 0.01, "highest_filled_orbital": {"eV": 0.18, "percent_on_the_guest": 1}, "lowest_empty_orbital": {"eV": 0.54, "percent_on_the_guest": 3}}, "-1": {"is_settled": false, "nearest_atoms_Å": {"Te": [2.83, 2.83, 2.83, 2.84, 3.13, 3.13], "Mo": [3.17, 3.19]}, "guest_off_its_site_Å": 0.51, "largest_move_of_a_host_atom_Å": 0.28, "the_cell's_moment_μB": 0, "highest_filled_orbital": {"eV": 0.38, "percent_on_the_guest": 2}, "lowest_empty_orbital": {"eV": 0.78, "percent_on_the_guest": 6}}, "-2": {"nearest_atoms_Å": {"Te": [2.86, 2.86, 2.87, 2.87, 3.11, 3.11], "Mo": [3.23, 3.27]}, "guest_off_its_site_Å": 0.42, "largest_move_of_a_host_atom_Å": 0.28, "the_cell's_moment_μB": 1, "moment_on_the_guest_μB": 0.02, "highest_filled_orbital": {"eV": 0.71, "percent_on_the_guest": 7}, "lowest_empty_orbital": {"eV": 1.04, "percent_on_the_guest": 3}}}}, "HSE06": {"moments_and_shares": "Hirshfeld's and Voronoi's, in our DFT code", "nearest_atoms_of_the_replaced_atom_Å": {"Te": [2.7, 2.7, 2.71, 2.71, 2.71, 2.71]}, "by_charge": {"+1": {"nearest_atoms_Å": {"Te": [2.79, 2.79, 2.79, 2.8, 3.08], "Mo": [2.97, 2.98]}, "guest_off_its_site_Å": 0.82, "largest_move_of_a_host_atom_Å": 0.36, "the_cell's_moment_μB": 2, "moment_on_the_guest_μB": 0.04, "highest_filled_orbital": {"eV": -0.16, "percent_on_the_guest": 1}, "lowest_empty_orbital": {"eV": 0.54, "percent_on_the_guest": 4}}, "0": {"nearest_atoms_Å": {"Te": [2.78, 2.78, 2.8, 2.8, 2.98], "Mo": [2.99, 3.01]}, "guest_off_its_site_Å": 0.79, "largest_move_of_a_host_atom_Å": 0.4, "the_cell's_moment_μB": 1, "moment_on_the_guest_μB": 0.02, "highest_filled_orbital": {"eV": 0.18, "percent_on_the_guest": 2}, "lowest_empty_orbital": {"eV": 0.86, "percent_on_the_guest": 4}}, "-1": {"nearest_atoms_Å": {"Te": [2.82, 2.82, 2.82, 2.82, 3.13, 3.14], "Mo": [3.17, 3.19]}, "guest_off_its_site_Å": 0.5, "largest_move_of_a_host_atom_Å": 0.28, "the_cell's_moment_μB": 0, "highest_filled_orbital": {"eV": 0.47, "percent_on_the_guest": 5}, "lowest_empty_orbital": {"eV": 1.02, "percent_on_the_guest": 8}}, "-2": {"nearest_atoms_Å": {"Te": [2.85, 2.85, 2.86, 2.86, 3.12, 3.12], "Mo": [3.22, 3.25]}, "guest_off_its_site_Å": 0.44, "largest_move_of_a_host_atom_Å": 0.29, "the_cell's_moment_μB": 1, "moment_on_the_guest_μB": 0.04, "highest_filled_orbital": {"eV": 0.75, "percent_on_the_guest": 7}, "lowest_empty_orbital": {"eV": 1.44, "percent_on_the_guest": 3}}}}, "DD-RSH-CAM": {"moments_and_shares": "Hirshfeld's and Voronoi's, in our DFT code", "nearest_atoms_of_the_replaced_atom_Å": {"Te": [2.7, 2.7, 2.71, 2.71, 2.71, 2.71]}, "by_charge": {"+1": {"nearest_atoms_Å": {"Te": [2.8, 2.8, 2.81, 2.81, 3.09], "Mo": [2.97, 2.98]}, "guest_off_its_site_Å": 0.82, "largest_move_of_a_host_atom_Å": 0.37, "the_cell's_moment_μB": 2, "moment_on_the_guest_μB": 0.04, "highest_filled_orbital": {"eV": -0.12, "percent_on_the_guest": 1}, "lowest_empty_orbital": {"eV": 0.52, "percent_on_the_guest": 3}}, "0": {"nearest_atoms_Å": {"Te": [2.79, 2.79, 2.81, 2.81, 2.99], "Mo": [3.0, 3.01]}, "guest_off_its_site_Å": 0.79, "largest_move_of_a_host_atom_Å": 0.4, "the_cell's_moment_μB": 1, "moment_on_the_guest_μB": 0.02, "highest_filled_orbital": {"eV": 0.2, "percent_on_the_guest": 2}, "lowest_empty_orbital": {"eV": 0.85, "percent_on_the_guest": 4}}, "-1": {"nearest_atoms_Å": {"Te": [2.83, 2.83, 2.83, 2.83, 3.13, 3.14], "Mo": [3.18, 3.2]}, "guest_off_its_site_Å": 0.5, "largest_move_of_a_host_atom_Å": 0.29, "the_cell's_moment_μB": 0, "highest_filled_orbital": {"eV": 0.47, "percent_on_the_guest": 5}, "lowest_empty_orbital": {"eV": 0.96, "percent_on_the_guest": 7}}, "-2": {"nearest_atoms_Å": {"Te": [2.86, 2.86, 2.87, 2.87, 3.12, 3.12], "Mo": [3.22, 3.25]}, "guest_off_its_site_Å": 0.44, "largest_move_of_a_host_atom_Å": 0.3, "the_cell's_moment_μB": 1, "moment_on_the_guest_μB": 0.04, "highest_filled_orbital": {"eV": 0.69, "percent_on_the_guest": 7}, "lowest_empty_orbital": {"eV": 1.36, "percent_on_the_guest": 3}}}}}, "structure": {"host": {"relaxed_in": "r²SCAN+rVV10", "relaxed_by": "our DFT code", "cell": {"a": 3.542, "c": 14.181}, "sites": [["Mo", "2c", "1/3", "2/3", 0.25], ["Te", "4f", "1/3", "2/3", 0.6235]], "starting_structure": "a measured one from the Crystallography Open Database"}, "defect_in_r²SCAN+rVV10": {"supercell_vectors_Å": [[10.627, 0.0, 0.0], [5.313, 9.203, 0.0], [0.0, 0.0, 14.181]], "the_16_nearest_atoms_from_the_guest_by_charge_Å": {"+1": [["Te", -0.77, 1.95, -1.86], ["Te", 1.3, -1.65, -1.86], ["Te", -0.79, 1.85, 1.96], ["Te", 1.21, -1.62, 1.95], ["Mo", 1.09, 2.76, 0.08], ["Mo", 2.95, -0.45, 0.08], ["Te", -2.39, -1.39, -1.38], ["Te", -2.59, -1.5, 1.92], ["Te", 2.85, 1.65, -1.7], ["Te", 2.84, 1.64, 1.87], ["Mo", -2.52, 2.82, 0.09], ["Mo", 1.18, -3.61, 0.09], ["Mo", -4.36, -0.41, 0.15], ["Mo", -2.52, -3.59, 0.16], ["Te", -4.23, 1.63, -1.68], ["Te", -0.7, -4.49, -1.68]], "0": [["Te", -0.73, 1.98, -1.82], ["Te", 1.35, -1.63, -1.82], ["Te", -0.76, 1.83, 2.0], ["Te", 1.22, -1.58, 1.99], ["Te", -2.33, -1.35, -1.29], ["Mo", 1.11, 2.78, 0.14], ["Mo", 2.98, -0.42, 0.14], ["Te", -2.58, -1.5, 2.12], ["Te", 2.89, 1.67, -1.63], ["Mo", -2.48, 2.85, 0.15], ["Mo", 1.22, -3.58, 0.15], ["Te", 2.86, 1.65, 1.94], ["Mo", -2.49, -3.54, 0.26], ["Mo", -4.31, -0.4, 0.26], ["Te", -4.19, 1.64, -1.58], ["Te", -0.68, -4.46, -1.58]], "-1, not settled": [["Te", -0.52, 2.03, -1.91], ["Te", -0.52, 2.02, 1.92], ["Te", 1.49, -1.47, -1.91], ["Te", 1.5, -1.47, 1.91], ["Te", -2.25, -1.31, 1.73], ["Te", -2.26, -1.31, -1.73], ["Mo", 1.29, 2.9, 0.0], ["Mo", 3.17, -0.34, 0.0], ["Mo", -2.24, 2.91, 0.01], ["Mo", 1.4, -3.41, 0.0], ["Te", 3.05, 1.75, -1.77], ["Te", 3.04, 1.75, 1.78], ["Mo", -2.29, -3.42, 0.0], ["Mo", -4.11, -0.29, 0.0], ["Te", -3.99, 1.78, -1.76], ["Te", -3.99, 1.78, 1.77]], "-2": [["Te", -0.41, 2.05, 1.95], ["Te", -0.41, 2.06, -1.94], ["Te", 1.58, -1.4, -1.94], ["Te", 1.59, -1.4, 1.93], ["Te", -2.21, -1.3, 1.77], ["Te", -2.21, -1.3, -1.77], ["Mo", 1.37, 2.93, 0.0], ["Mo", 3.26, -0.3, 0.0], ["Mo", -2.13, 2.96, 0.0], ["Mo", 1.5, -3.36, 0.0], ["Te", 3.14, 1.8, -1.76], ["Te", 3.14, 1.8, 1.76], ["Mo", -4.03, -0.26, 0.0], ["Mo", -2.21, -3.39, 0.0], ["Te", -3.89, 1.82, 1.76], ["Te", -3.89, 1.82, -1.76]]}}}, "notes": {"on all the methods": ["Charges from +1 to −3 were calculated, in a supercell of 54 atoms whose images lie 10.6 Å apart. There, at one mean-value k-point, away from Γ, VASP relaxed 96 defect structures with PBEsol, and then, with r²SCAN+rVV10, the best at each charge that the defect held. A relaxation stops, often at its first step in the second functional, once it is predicted to gain under 4 meV more in the first or 8 meV in the second (16 after its first step), and that gain is counted. One that runs out of steps may have up to 50 meV left. The size correction (after Kumagai and Oba) uses a static permittivity of 9 to 20 by axis. That correction takes the crystal as uniform, and served for the search's comparisons of sites, structures and spins in PBEsol and r²SCAN+rVV10, and for relaxation energies. For the formation energies and levels it was then replaced, in each functional and supercell, by a like correction for a Gaussian charge in a stack of dielectric slabs, one for each layer, with 0.5 Å of vacuum between them and the same overall permittivities. That includes a dipole across the nearest gap between layers, whose size was matched to the far atoms' potentials. None of the tests against measurements used the slabs. Of the structures in PBEsol, 60 began from random distortions, at charges of +1, 0, −1, −2 and −3. Where PBEsol left other forms near the best there, the lowest few were relaxed in r²SCAN+rVV10 too. Last, nine in PBEsol began from the best structure of a nearby charge. That stage found no clearly lower state that is counted. Since the first supercell's size can decide between close structures, two more of them, at a charge of +1, were relaxed in r²SCAN+rVV10 in a larger one too. No clearly lower state came of that.", "Only the nearest neighbours are listed, so longer bonds may be left out.", "Every value leaves out spin–orbit coupling, which in r²SCAN+rVV10 hardly changes the host's gap.", "The host was relaxed with its symmetry kept. On a coarser k-mesh that both codes took, VASP's gap with the supercell's PAW files differs from our DFT code's in HSE06 by −0.004 eV (−0.3%), and in DD-RSH-CAM by +0.008 eV (+0.7%).", "DD-RSH-CAM's share of exact exchange comes from the electronic permittivity in r²SCAN, and wasn't made self-consistent. Fitted to the screening in the random-phase approximation on r²SCAN's bands, its inverse range is 1.32 Å⁻¹.", "The search can still miss a lower structure. In 91 settled defects of a random sample, twelve further random starting structures at each charge that they held lowered the least energy at some Fermi level by over 0.1 eV in 11, in r²SCAN's first supercell. The median of those falls was 0.4 eV (17% of the gap), and the largest 1.9 eV. Counting unstable charges too, 27 of 424 states fell by over 0.1 eV. This record's values include no such further random structures.", "To scale any error here, 0.1 eV is 8.4% of this crystal's gap in HSE06. The tests and other runs of ours that the methods' notes cite mostly used earlier builds of the programs."], "on r²SCAN+rVV10": ["Aligned by the mean electrostatic potential, HSE06's valence-band top lies 0.25 eV below r²SCAN+rVV10's, and its conduction-band bottom 0.08 eV above r²SCAN+rVV10's, whose gap is 0.86 eV with the supercell's settings. Unless it is said below, a deep level stays put while those edges move, so its depth changes by that edge's shift.", "With r²SCAN+rVV10, VASP also relaxed the states that are stable or nearly so in a larger supercell, of 114 atoms whose images lie 15.4 Å apart, and corrected them likewise. That changed their energies by +0.04 eV at +1, −0.02 eV at 0, −0.27 eV at −1, −0.34 eV at −2 and −0.41 eV at −3. In that cell they and the perfect crystal were last relaxed with four k-points in place of one, which by itself changed their energies by up to 0.03 eV. The results include those changes, while the structures and the relaxation that follows a capture are the first cell's. Any other charge takes the change of the nearest one that was repeated. Counting from the valence-band top, the first cell alone gave (+1/0) at 0.41 eV; (0/−1) at 0.77 eV; (−1/−2) at 1.09 eV. A still larger cell might move (0/−1) by up to as much again, either way.", "At a charge of +1, with two unpaired electrons and 58% of the atoms' spin on two Mo and one Te, it has 5 Te at 2.80 to 3.08 Å and 2 Mo at 2.98 Å, where Mo had 6 Te at 2.72 Å (of which 1 Te is now 3.56 Å away), and lies 0.8 Å off the site. At a charge of 0, with one unpaired electron and 66% of the atoms' spin on two Mo, it has 5 Te at 2.79 to 2.99 Å and 2 Mo at 3.00 Å, where Mo had 6 Te at 2.72 Å (of which 1 Te is now 3.66 Å away), and lies 0.8 Å off the site. At a charge of −1, it has 6 Te at 2.83 to 3.13 Å and 2 Mo at 3.18 Å, where Mo had 6 Te at 2.72 Å, and lies 0.5 Å off the site. At a charge of −2, with one unpaired electron and 79% of the atoms' spin on four Mo, it has 6 Te at 2.86 to 3.11 Å and 2 Mo at 3.23 to 3.27 Å, where Mo had 6 Te at 2.72 Å, and lies 0.4 Å off the site.", "At a charge of 0 the defect can capture an electron from the conduction-band bottom, which frees 0.66 eV. The atoms then move, by 6.8 amu^½ Å in mass-weighted distance, and give 0.06 eV to phonons. They relax too little within the cell for the phonons' energy to be told from noise. Any error in HSE06's gap passes into these energies. In our tests of an earlier version of this method in GaN, emission peaks were 0.15 to 0.9 eV too low, or 4 to 26% of its gap. In r²SCAN+rVV10 a larger supercell with four k-points makes the relaxation energy 133% higher. Neither cell's value is known to be right. This capture's own is the first cell's, so it and the distance, Huang–Rhys factor, barrier and emission that go with it can't be trusted. The zero-phonon line doesn't depend on it.", "Each layer's mean position in its plane was held, since in a supercell one defect can make whole layers slide, as it couldn't in a large crystal. The spin isn't settled, since in the first supercell, with two unpaired electrons the charge of −1 lies only about 0.08 eV higher than with none. That near the conduction-band bottom, and at so high a charge, (−1/−2) may not lie in the gap at all, given the error of the correction for the cell's size.", "The charge 0 is stable by only 0.09 eV, which is within this method's error, so it may not be stable at all.", "The chemical potentials rest on energies at 0 K in r²SCAN+rVV10, by our DFT code, of the elements, the host and any competing phases, each relaxed within its symmetry and searched for lower magnetic states in small cells. Those phases were picked from lists of known and predicted crystals by earlier calculations and learned potentials' estimates, so one may have been missed. Unmeasured cells that seem to be only the host with a little of the guest weren't counted."], "on HSE06": ["Our DFT code then relaxed the perfect cell and eight of the defect's structures in HSE06, on the same lattice but without dispersion forces. The perfect cell's atoms moved by up to 0.02 Å, which gained 0.13 eV, and the defect's structures were given the same moves beforehand. The valence-band top and the gap of 1.21 eV are HSE06's by our DFT code for the crystal's own cell, whose atoms were relaxed likewise, but on a k-mesh and with its symmetry kept. That widened the gap by 0.02 eV.", "At each structure's end our DFT code searched for a lower electronic state, with the net spin free. The atoms were held in that search, so it can miss a state that is lower only once they have moved. At a charge of −1 the state that counts is that search's, with opposed moments and no net spin, and lies 0.04 eV below the state with no net spin from which the search began, which is part of its gain on relaxing. At a charge of −3 it found a state 0.11 eV lower, with a net moment of 0.0 μB, which isn't counted, since the host's atoms take moments in it.", "With r²SCAN+rVV10, VASP also relaxed the states that are stable or nearly so in a larger supercell, of 114 atoms whose images lie 15.4 Å apart, and corrected them likewise. That changed their energies by +0.04 eV at +1, −0.02 eV at 0, −0.27 eV at −1, −0.34 eV at −2 and −0.41 eV at −3. In that cell they and the perfect crystal were last relaxed with four k-points in place of one, which by itself changed their energies by up to 0.03 eV. HSE06 wasn't run in that cell, and its energies at those charges are given the same changes. A still larger cell might move a level by up to as much again, either way. Any other charge takes the change of the nearest one that was repeated.", "As the Fermi level rises through the gap, the defect's charge goes from +1 to 0, then −1, then −2. (+1/0) lies 0.27 eV above the valence-band top and 0.94 eV below the conduction-band bottom. (0/−1) lies 0.47 eV above the valence-band top and 0.74 eV below the conduction-band bottom. (−1/−2) lies 0.88 eV above the valence-band top and 0.33 eV below the conduction-band bottom.", "Counting from the valence-band top, the study from r²SCAN+rVV10's energies, in HSE06's gap of 1.19 eV on r²SCAN's structure, has (+1/0) at 0.35 eV; (0/−1) at 0.53 eV; (−1/−2) at 1.02 eV.", "At a charge of +1, with two unpaired electrons and 65% of the atoms' spin on four Mo and one Te, it has 5 Te at 2.79 to 3.08 Å and 2 Mo at 2.97 Å, where Mo had 6 Te at 2.71 Å (of which 1 Te is now 3.56 Å away), and lies 0.8 Å off the site. At a charge of 0, with one unpaired electron and 79% of the atoms' spin on four Mo, it has 5 Te at 2.78 to 2.98 Å and 2 Mo at 3.00 Å, where Mo had 6 Te at 2.71 Å (of which 1 Te is now 3.69 Å away), and lies 0.8 Å off the site. At a charge of −1, it has 6 Te at 2.82 to 3.14 Å and 2 Mo at 3.18 Å, where Mo had 6 Te at 2.71 Å, and lies 0.5 Å off the site. At a charge of −2, with one unpaired electron and 74% of the atoms' spin on four Mo, it has 6 Te at 2.85 to 3.12 Å and 2 Mo at 3.22 to 3.25 Å, where Mo had 6 Te at 2.71 Å, and lies 0.4 Å off the site.", "The defect's own relaxation in HSE06 gained 0.01 eV at +1, 0.01 eV at 0, 0.05 eV at −1, 0.03 eV at −2 and 0.01 eV at −3.", "At a charge of 0 the defect can capture an electron from the conduction-band bottom, which frees 0.74 eV. The atoms then move, by 7.2 amu^½ Å in mass-weighted distance, and give 0.06 eV to phonons. They relax too little within the cell for the phonons' energy to be told from noise. Any error in HSE06's gap passes into these energies. This hybrid's light, as it's calculated here, wasn't checked against measurement. In r²SCAN+rVV10 a larger supercell with four k-points makes the relaxation energy 133% higher. Neither cell's value is known to be right. This capture's own is the first cell's, so it and the distance, Huang–Rhys factor, barrier and emission that go with it can't be trusted. The zero-phonon line doesn't depend on it.", "Each layer's mean position in its plane was held, since in a supercell one defect can make whole layers slide, as it couldn't in a large crystal.", "The charge 0 is stable by only 0.10 eV, which is within this method's error, so it may not be stable at all.", "The search can miss holes that are trapped on separate anions, and the hybrid was given a further start for them only where its notes say so, on one choice of atoms. So a state with several holes may lie lower than any here, by some tenths of an eV or more, which would move or add levels on the valence band's side."], "on DD-RSH-CAM": ["Our DFT code then relaxed the perfect cell and eight of the defect's structures in DD-RSH-CAM, on the same lattice but without dispersion forces. The perfect cell's atoms moved by up to 0.02 Å, which gained 0.09 eV, and the defect's structures were given the same moves beforehand. The valence-band top and the gap of 1.14 eV are DD-RSH-CAM's by our DFT code for the crystal's own cell, whose atoms were relaxed likewise, but on a k-mesh and with its symmetry kept. That widened the gap by 0.01 eV. DD-RSH-CAM's share of exact exchange falls from 100% at short range to 6% at long range, which is the inverse of the crystal's electronic permittivity, and is half way between at 0.4 Å. Where a band edge is made of d levels whose shell isn't full, DD-RSH-CAM's gap can be far too wide: by 1 to 3 eV in the monoxides from MnO to NiO (Liu et al., 2020, J. Phys.: Condens. Matter 32, 015502). In our tests it is 0.7 eV too wide in TiO₂, whose shell is empty, and in LiCoO₂, whose cobalt has no moment, it is 6.5 eV where HSE06 gives 4.2.", "At each structure's end our DFT code searched for a lower electronic state, with the net spin free. The atoms were held in that search, so it can miss a state that is lower only once they have moved. At a charge of −1 the state that counts is that search's, with opposed moments and no net spin, and lies 0.06 eV below the state with no net spin from which the search began, which is part of its gain on relaxing. At a charge of −3 that search didn't finish.", "With r²SCAN+rVV10, VASP also relaxed the states that are stable or nearly so in a larger supercell, of 114 atoms whose images lie 15.4 Å apart, and corrected them likewise. That changed their energies by +0.04 eV at +1, −0.02 eV at 0, −0.27 eV at −1, −0.34 eV at −2 and −0.41 eV at −3. In that cell they and the perfect crystal were last relaxed with four k-points in place of one, which by itself changed their energies by up to 0.03 eV. DD-RSH-CAM wasn't run in that cell, and its energies at those charges are given the same changes. A still larger cell might move a level by up to as much again, either way. Any other charge takes the change of the nearest one that was repeated.", "As the Fermi level rises through the gap, the defect's charge goes from +1 to 0, then −1, then −2. (+1/0) lies 0.25 eV above the valence-band top and 0.89 eV below the conduction-band bottom. (0/−1) lies 0.46 eV above the valence-band top and 0.68 eV below the conduction-band bottom. (−1/−2) lies 0.84 eV above the valence-band top and 0.30 eV below the conduction-band bottom.", "Counting from the valence-band top, the study from r²SCAN+rVV10's energies, in HSE06's gap of 1.2 eV, has (+1/0) at 0.35 eV; (0/−1) at 0.53 eV; (−1/−2) at 1.02 eV. That puts (+1/0) 0.84 eV, (0/−1) 0.66 eV and (−1/−2) 0.17 eV below HSE06's conduction-band bottom.", "At a charge of +1, with two unpaired electrons and 64% of the atoms' spin on four Mo and one Te, it has 5 Te at 2.80 to 3.09 Å and 2 Mo at 2.98 Å, where Mo had 6 Te at 2.71 Å (of which 1 Te is now 3.56 Å away), and lies 0.8 Å off the site. At a charge of 0, with one unpaired electron and 78% of the atoms' spin on four Mo, it has 5 Te at 2.79 to 2.99 Å and 2 Mo at 3.00 Å, where Mo had 6 Te at 2.71 Å (of which 1 Te is now 3.68 Å away), and lies 0.8 Å off the site. At a charge of −1, it has 6 Te at 2.83 to 3.14 Å and 2 Mo at 3.19 Å, where Mo had 6 Te at 2.71 Å, and lies 0.5 Å off the site. At a charge of −2, with one unpaired electron and 75% of the atoms' spin on four Mo, it has 6 Te at 2.86 to 3.12 Å and 2 Mo at 3.22 to 3.25 Å, where Mo had 6 Te at 2.71 Å, and lies 0.4 Å off the site.", "The defect's own relaxation in DD-RSH-CAM gained 0.01 eV at +1, 0.01 eV at 0, 0.06 eV at −1, 0.03 eV at −2 and 0.00 eV at −3.", "At a charge of 0 the defect can capture an electron from the conduction-band bottom, which frees 0.68 eV. The atoms then move, by 7.0 amu^½ Å in mass-weighted distance, and give 0.07 eV to phonons. They relax too little within the cell for the phonons' energy to be told from noise. Any error in DD-RSH-CAM's gap passes into these energies. This hybrid's light, as it's calculated here, wasn't checked against measurement. In r²SCAN+rVV10 a larger supercell with four k-points makes the relaxation energy 133% higher. Neither cell's value is known to be right. This capture's own is the first cell's, so it and the distance, Huang–Rhys factor, barrier and emission that go with it can't be trusted. The zero-phonon line doesn't depend on it.", "Each layer's mean position in its plane was held, since in a supercell one defect can make whole layers slide, as it couldn't in a large crystal.", "The charge 0 is stable by only 0.11 eV, which is within this method's error, so it may not be stable at all.", "The search can miss holes that are trapped on separate anions, and the hybrid was given a further start for them only where its notes say so, on one choice of atoms. So a state with several holes may lie lower than any here, by some tenths of an eV or more, which would move or add levels on the valence band's side."]}, "run_times": ["HSE06 single point, with a search for lower states, in our DFT code, 2 runs (54 atoms): 388 to 637 s each on 8 vCPUs (AMD EPYC).", "HSE06 relaxation, with a search for lower states, in our DFT code, 9 runs (54 atoms): 198 to 4,690 s each on 8 vCPUs (AMD EPYC, Intel Xeon).", "HSE06 band edges of the host in our DFT code (6 atoms): 5 s on 16 vCPUs (AMD EPYC).", "HSE06 relaxation of the host's own cell in our DFT code (6 atoms): 12 s on 8 vCPUs (AMD EPYC).", "HSE06 band edges of the host in our DFT code (6 atoms): 23 s on 8 vCPUs (Intel Xeon).", "DD-RSH-CAM single point, with a search for lower states, in our DFT code, 2 runs (54 atoms): 519 to 1,594 s each on 8 vCPUs (AMD EPYC, Intel Xeon).", "DD-RSH-CAM relaxation, with a search for lower states, in our DFT code, 9 runs (54 atoms): 305 to 8,018 s each on 8 vCPUs (AMD EPYC, Intel Xeon).", "DD-RSH-CAM band edges of the host in our DFT code (6 atoms): 8 s on 16 vCPUs (AMD EPYC).", "DD-RSH-CAM relaxation of the host's own cell in our DFT code (6 atoms): 12 s on 8 vCPUs (AMD EPYC).", "DD-RSH-CAM band edges of the host in our DFT code (6 atoms): 22 s on 8 vCPUs (Intel Xeon).", "HSE06 single point of a reference in our DFT code, 2 runs (1 to 2 atoms): 11 to 18 s each on 8 vCPUs (AMD EPYC).", "r²SCAN+rVV10 single point, with a search for lower states, in our DFT code, 5 runs (54 atoms): 200 to 934 s each on 8 vCPUs (AMD EPYC, Intel Xeon).", "r²SCAN+rVV10 single point of a reference in our DFT code, 2 runs (1 to 2 atoms): 4 to 10 s each on 8 vCPUs (AMD EPYC).", "G₀W₀ of the host in our DFT code (6 atoms): 19 s on 16 vCPUs (AMD EPYC).", "G₀W₀ of a doped supercell in our DFT code (54 atoms): 343 s on 16 vCPUs (Intel Xeon)."]}